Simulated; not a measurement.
{"formula": "ZrTiNb4", "space_group": "P2/m", "property": "optical response and colour of a metal", "method": {"name": "r²SCAN", "program": "dft", "known_error": "In our tests on 21 metals, its reflectance near 633 nm missed the measured one by 4 percentage points in the median, but by 19 to 28 in copper, TiN and AuAl₂, and in an earlier test by 38 in VN."}, "notes": ["The spectrum is that of independent particles, without local fields or spin–orbit coupling. The free electrons' damping isn't calculated, but taken as 0.1 eV. The transitions between bands are smeared by 0.1 eV, and their lifetimes, which would smooth peaks and dips, are left out.", "A reflectance is a flat surface's at normal incidence, and the colour is that of its mirror reflection in daylight. They and ε are means over polarisations. The film is free-standing and has that mean ε, and the sunlight is AM1.5G. The sphere is far smaller than the wavelength, and a value for a range is a mean over photon energy.", "The lowest plasmon is taken as the first energy at which ε₁ rises through zero with an ε₂ under 2, or under 5 if that zero is sharp. The strongest peak of energy loss can lie far higher. Over 8 eV ε₁ often grazes zero, so the plasmon can be many eV wide, and another zero could have counted. Its energy hasn't been tested against measurement."], "values": {"unscreened_plasma_energy_of_free_electrons_eV": 5.4, "least_unscreened_plasma_energy_over_polarisations_eV": 4.6, "polarisation_of_plasmon_and_onset": "in the direction in which the crystal conducts best", "lowest_plasmon_eV": 12.66, "interband_onset_eV": null, "reflectance_percent": {"450 nm": 55, "550 nm": 58, "633 nm": 65, "650 nm": 66}, "permittivity_at_633_nm": {"ε1": -9.9, "ε2": 20}, "interband_ε2": {"0.5 eV": 104, "0.75 eV": 79, "1 eV": 51, "1.25 eV": 42, "1.5 eV": 30, "2 eV": 19, "3 eV": 16, "5 eV": 15}, "plasmonic_quality_−ε1/ε2_at_633_nm": 0.51, "colour_CIELAB": {"L*": 81, "a*": 3, "b*": 4, "C*": 5}, "sunlight_absorbed_by_an_opaque_piece_percent": 32, "daylight_through_a_10_nm_film_percent": 22, "width_of_hyperbolic_range_eV": 0.0, "absorption_of_a_small_sphere_in_water_um2_per_um3": {"400 to 700 nm": 15, "700 to 1350 nm": 3.3}, "mean_interband_ε2_from_800_to_2500_nm": 57}, "structure": {"cell": {"a": 4.65, "b": 4.828, "c": 5.333, "beta": 110.6}, "sites": [["Zr", "1a", 0, 0, 0], ["Ti", "1e", 0.5, 0.5, 0], ["Nb", "2m", 0.3343, 0, 0.6521], ["Nb", "2n", 0.1704, 0.5, 0.3564]], "relaxed_in": "r²SCAN", "starting_structure": "a calculated one from the Alexandria database"}, "ground_state": {"method": "r²SCAN", "program": "dft", "energy_above_hull_meV_per_atom": 71, "magnetic_order": "none"}, "notes_on_the_results": {"notes": ["The free electrons' plasma energy is 5.40 eV (6.0 at 5° from a, 5.5 along b and 4.6 nearly perpendicular to the ab plane). The plasmon is given for light polarised in the direction in which the crystal conducts best. With the transitions between bands, the lowest plasmon lies at 12.66 eV, where that polarisation's ε₁ rises through zero and ε₂, with the free electrons' part, is 1.7.", "For light polarised in the direction in which the crystal conducts best, the ε₂ of the transitions between bands is already over 1 at 0.3 eV, the lowest energy that is looked at, so no onset is given. A clear window, in which it stays under 1 just above the plasmon, is looked for only where the plasmon lies under 5 eV.", "At 633 nm, depending on the polarisation, the reflectance runs from 63 to 67%, a contrast of 5 points by the unrounded values.", "The absorption of a small sphere of it in water has no strong, clear peak between 0.5 and 5 eV, but rises to 35 μm² per μm³ by 5 eV. The sphere's plasmon needs ε₁ near −3.5 and a small ε₂.", "From 3.43 eV to 4.10 eV, ε₁ is negative for one polarisation and positive for another. But to count as hyperbolic it has to be larger in size than ε₂ in both, and no such range is 0.05 eV wide. Within that stretch it comes nearest at 3.80 eV, where ε is −2.6 + 18i at 33° from a and 1.3 + 14i at 53° from c."]}, "run_times": {"this_property": ["r²SCAN single point with independent-particle optics (6 atoms, 560 k-points, 140-point k-mesh for the optics, 105 bands, k·p interpolation between the k-points): 1.9 min on 4 vCPUs (Intel Xeon)."]}}